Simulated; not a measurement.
{"formula": "C14H14Br2O2Se", "space_group": "P-1", "property": "refractive index and optical absorption", "method": {"name": "r²SCAN+rVV10 by independent particles, moved to HSE06's gap, without excitons, local fields, phonons or spin–orbit coupling", "program": "dft", "known_error": "In our tests on three crystals of molecules or rare-gas atoms the refractive index was 6 to 9% too high, partly because their relaxed cells are denser than the measured ones."}, "notes": ["Local fields, which are strong in a molecule or a molecular ion, would lower the index most along its bonds, and can halve the birefringence, though they hardly changed a carbonate's.", "The onsets rest on HSE06's gap, which is too narrow in such crystals, and leave out excitons, which lower a real edge and so take back much of that error, or reverse it. In our two tests, that gap lay 0.3 and 0.4 eV above the measured edge of absorption.", "Coordinates of k are in the reciprocal axes of the conventional cell.", "The remaining notes are on the crystal's structure and ground state.", "In a crystal of molecules, the gap in r²SCAN+rVV10 was typically 35 to 45% narrower than by G₀W₀ in our tests."], "structure": {"cell": {"a": 7.676, "b": 8.589, "c": 11.505, "alpha": 85.06, "beta": 87.19, "gamma": 75.33}, "sites": [["C", "2i", 0.0334, 0.0469, 0.3339], ["C", "2i", 0.0445, 0.6633, 0.7046], ["C", "2i", 0.0836, 0.1906, 0.3008], ["C", "2i", 0.1119, 0.763, 0.3624], ["C", "2i", 0.1459, 0.9491, 0.6346], ["C", "2i", 0.1825, 0.273, 0.9784], ["C", "2i", 0.2242, 0.6621, 0.679], ["C", "2i", 0.2361, 0.8409, 0.036], ["C", "2i", 0.2296, 0.3829, 0.8959], ["C", "2i", 0.2403, 0.1069, 0.9648], ["C", "2i", 0.2748, 0.8031, 0.6423], ["C", "2i", 0.332, 0.3267, 0.7978], ["C", "2i", 0.349, 0.0515, 0.8681], ["C", "2i", 0.3941, 0.1624, 0.7846], ["H", "2i", 0.0031, 0.5529, 0.7279], ["H", "2i", 0.009, 0.7519, 0.3032], ["H", "2i", 0.0597, 0.7571, 0.4521], ["H", "2i", 0.1037, 0.3126, 0.0559], ["H", "2i", 0.1867, 0.0581, 0.6055], ["H", "2i", 0.1765, 0.7856, 0.1109], ["H", "2i", 0.1829, 0.8149, 0.9553], ["H", "2i", 0.2235, 0.1865, 0.2788], ["H", "2i", 0.1906, 0.5105, 0.9093], ["H", "2i", 0.2315, 0.6653, 0.3526], ["H", "2i", 0.3822, 0.7941, 0.0354], ["H", "2i", 0.3981, 0.9238, 0.857], ["H", "2i", 0.4143, 0.7999, 0.6198], ["H", "2i", 0.4779, 0.1198, 0.7094], ["O", "2i", 0.1655, 0.9096, 0.3334], ["O", "2i", 0.1858, 0.0105, 0.0492], ["Se", "2i", 0.4151, 0.4684, 0.6825], ["Br", "2i", 0.2802, 0.3573, 0.5121], ["Br", "2i", 0.4129, 0.4269, 0.1639]], "relaxed_in": "r²SCAN+rVV10", "starting_structure": "a measured one from the Crystallography Open Database"}, "values": {"refractive_index_at_long_wavelengths": 1.97, "electronic_permittivity": 3.9, "refractive_index_at_589_nm": 2.12, "refractive_index_at_589_nm_by_polarisation": {"at 34° from a": 1.93, "at 44° from b": 2.07, "at 47° from b": 2.33}, "birefringence_at_long_wavelengths": 0.265, "birefringence_at_589_nm": 0.402, "abbe_number": 6.7, "onset_of_direct_absorption_at_1_per_μm_eV": 2.97, "onset_above_band_gap_eV": 0.01, "onset_of_direct_absorption_at_10_per_μm_eV": 3.06, "direct_absorption_at_589_nm_per_μm": 0, "efficiency_of_an_ideal_solar_cell_0.5_μm_thick_by_direct_absorption_percent": 4.9}, "ground_state": {"method": "r²SCAN+rVV10", "program": "dft", "energy_above_hull_meV_per_atom": 213, "magnetic_order": "none"}, "notes_on_the_results": {"notes": ["Every transition is moved up by 0.64 eV, which makes the least direct gap 2.96 eV, as in HSE06. That is also its band gap.", "The transition across r²SCAN+rVV10's least direct gap, at the zone-boundary point k = (0.5, 0.5, 0.5), is weak: its Kane energy 2|p|²/m is 0.20 eV, as a mean over polarisations. That is summed over the 2 transitions within about 0.03 eV of the lowest. The first transition at that point whose mean Kane energy is 1 eV or more lies 0.28 eV higher.", "Some polarisation reaches 1 per μm at 2.96 eV, and at 3.05 eV all of them do, a spread of 0.10 eV. The first polarisation lies at 41° from b and the last at 23° from c, 83° apart.", "Up to 10 eV, the mean ε₂, smoothed by 0.1 eV, has 6 peaks, of which the lowest in energy and the most prominent are 4.7 at 3.2 eV, 3.7 at 3.7 eV, 4.4 at 5.0 eV and 3.1 at 6.0 eV.", "Sunlight (AM1.5G) offers 2.1 mA/cm² above the band gap of 2.96 eV, of which a film 500 nm thick on a mirror, with no reflection at its front, absorbs 2.0. With only the radiative loss of a perfect absorber with that gap, a film's efficiency would be 4.9%.", "The remaining notes are on the crystal's structure and ground state.", "Its volume ends 5% smaller than in the measured structure from which it began. The calculation leaves out thermal and zero-point expansion."]}, "run_times": {"this_property": ["HSE06 single point with band energies (66 atoms, 12 k-points, bands at 6 k-points): 79 s on 32 vCPUs (Intel Xeon).", "r²SCAN+rVV10 single point with independent-particle optics (66 atoms, 24 k-points, 282 bands, k·p interpolation between the k-points): 1.8 min on 16 vCPUs (Intel Xeon).", "r²SCAN+rVV10 single point with independent-particle optics (66 atoms, 24 k-points, 1 k-point for the optics, 88 empty bands): 52 s on 16 vCPUs (Intel Xeon).", "Together these used 85 vCPU-minutes."]}}